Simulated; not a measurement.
{"material": "amorphous Si₉₄Zr₆ oxynitride with 93% N", "nominal_atomic_percent": {"N": 53.68, "O": 4.04, "Si": 39.74, "Zr": 2.54}, "how_its_cells_were_made": "The learned potential PET-MAD-S 1.6 cooled 6 melts of about 98 atoms (starting temperature 3700 to 4200 K) at 82 to 92 K/ps, with its pressure corrected to DFT's, to 45% of their starting temperature, and then to 300 K in a few ps. VASP, in r²SCAN+rVV10 without spin, then relaxed each glass's atoms and volume at 0 K. Springs kept the hot anions from pairing. So fast a quench leaves more disorder than a real glass has, and the composition may really crystallise or unmix.", "cells": 6, "density": {"method": "The volume that VASP's r²SCAN+rVV10 gave after the learned potential's quench.", "known_error": "It was 4% from the measured density (root mean square) in 45 oxide glasses and dense films.", "g_per_cm3": 3.24}, "thermal_conductivity": {"method": "Calculated by the harmonic theory of Allen and Feldman, in r²SCAN+rVV10 without spin, by our plane-wave PAW DFT code. That relaxed each cell's atoms again at its volume, to 0.003 eV/Å, and found its force constants by perturbation theory, at 500 eV and Γ. They were interpolated to 4×4×4 wavevectors, with the long-ranged forces of the Born charges. A mode's diffusivity sums its couplings to the others by the heat flux, and we gave that sum's delta function a Gaussian's standard deviation of 1.7 to 1.9 meV, which is four spacings of the lower half of the modes. The modes have Bose–Einstein statistics, and the structure is frozen at every temperature. Anharmonicity, the long free paths of sound waves, any electrons' heat and a film's interfaces are left out.", "known_error": "It usually reads low, and it failed its check on films. For about 55 bulk oxide glasses at room temperature, it gave a median 0.8 of the measured value, and 0.65 to 1.1 for eight in ten. About a quarter of those were measured as diffusivities, which we multiplied by our own heat capacities. For 19 oxide and nitride films the median was 0.8 too, but that range was 0.5 to 1.6, and it predicted the changes between one laboratory's films no better than assuming none. In–Zn and In–Ga–Zn oxides read 0.45 to 0.75, and no oxide of Hf or Zr could be checked. Other temperatures are nearly unchecked, and the cold values can be much lower still, as Si₃N₄'s was at 100 K.", "numerical_tests": "In tests on three to fourteen oxide cells each, other k-points, a higher cutoff or HSE06 moved the value at 300 K by under 2%. Twice the atoms moved Al₂O₃'s by 2%, and SiO₂'s by −1 ± 8%. VASP's force constants, with our own sum, agreed within 3% in two cells.", "cautions": ["Some of these results are doubtful; see the notes after them."], "at_300_k_w_per_m_k": 1.35, "its_standard_error_over_the_cells": 0.03, "by_cell_at_300_k_w_per_m_k": {"1": 1.39, "2": 1.35, "3": 1.41, "4": 1.2, "5": 1.39, "6": 1.35}, "thermal_diffusivity_at_300_k_mm2_per_s": 0.649, "by_temperature_w_per_m_k": {"100 K": 0.467, "150 K": 0.776, "200 K": 1.02, "250 K": 1.21, "300 K": 1.35, "400 K": 1.54, "500 K": 1.66, "600 K": 1.73}, "notes_on_the_results": {"cautions": ["In every cell, halving or doubling the Gaussian changes the value at 100 K by 12 to 20%."]}}, "minimum_thermal_conductivity": {"method": "Cahill and Pohl's formula, for comparison, with the speeds of sound from Voigt's averages of VASP's r²SCAN+rVV10 elastic constants. For those a learned potential proposed how the ions follow a strain.", "known_error": "For about 75 oxides and nitrides, the value at 300 K was a median 1.0 times the measured one, and 0.7 to 1.6 for eight in ten. Such cells' Young's moduli average about a fifth under the measured ones, so the speeds are probably a tenth low.", "longitudinal_and_transverse_speeds_km_per_s": [9.73, 5.58], "at_300_k_w_per_m_k": 1.6, "at_high_temperature_w_per_m_k": 2.3}, "thermodynamics": {"method": "Our harmonic sums over the same r²SCAN+rVV10 modes of our DFT code, at constant volume.", "known_error": "They weren't checked against measurements. They leave out anharmonicity, expansion, the glass transition and the configurational entropy.", "heat_capacity_j_per_g_k": {"100 K": 0.153, "150 K": 0.293, "200 K": 0.426, "250 K": 0.543, "300 K": 0.643, "400 K": 0.792, "500 K": 0.891, "600 K": 0.956}, "vibrational_entropy_at_300_k_j_per_k_and_mole_of_atoms": 10.3, "zero_point_energy_mev_per_atom": 110.0}, "vibrations": {"method": "Our sums over the same harmonic r²SCAN+rVV10 modes and Allen–Feldman diffusivities of our DFT code, with the cells pooled. A participation ratio is 1 where all atoms share a mode's energy equally.", "known_error": "They weren't checked against measurements. In four cells of various glasses, VASP's wavenumbers agreed within about 5 cm⁻¹ (root mean square). So small a cell describes the lowest band poorly, and overstates a localised mode's participation ratio.", "columns": ["per cent of the modes", "their mean diffusivity in mm²/s", "per cent of the conductivity at 300 K", "their mean participation ratio at Γ", "per cent of the infrared intensity at Γ, by the Born charges of every cell"], "by_wavenumber_per_cm": {"0 to 100": [0.9, 2.847, 6.9, 0.05, 0.0], "100 to 200": [7.3, 0.914, 17.6, 0.32, 0.7], "200 to 300": [11.3, 0.788, 21.8, 0.49, 1.2], "300 to 400": [13.3, 0.73, 21.4, 0.49, 3.1], "400 to 500": [12.3, 0.608, 14.4, 0.49, 6.0], "500 to 600": [8.8, 0.522, 7.4, 0.46, 6.0], "600 to 700": [9.0, 0.37, 4.4, 0.37, 7.0], "700 to 800": [9.0, 0.223, 2.1, 0.29, 21.5], "800 to 900": [9.6, 0.233, 1.8, 0.25, 24.7], "900 to 1000": [8.1, 0.253, 1.3, 0.22, 16.6], "1000 to 1100": [6.0, 0.261, 0.7, 0.17, 8.1], "1100 to 1200": [3.7, 0.201, 0.3, 0.09, 4.5], "1200 to 1300": [0.7, 0.064, 0.0, 0.03, 0.6]}}, "dielectric_response": {"method": "Perturbation theory in r²SCAN+rVV10 by our DFT code, on a shifted 2×2×2 mesh, with the ions' part from the harmonic modes at Γ. One soft mode can dominate that part in a cell, so these are medians over every cell.", "known_error": "These weren't themselves checked against measurements. In 356 oxide cells both constants were a median 2% above those of a method in VASP, whose static constant erred by about 25% against measured oxides. That one was 1.6 to 1.8 times too high for five of nine films with much La or Zr, and only 0.4 to 0.6 of the four highest measured constants, those of Nb₂O₅, SrTa₂O₆, LaLuO₃ and a bismuth borate.", "electronic_dielectric_constant": 4.26, "static_dielectric_constant": 9.18, "mean_born_charges_e": {"N": -2.51, "O": -2.14, "Si": 3.32, "Zr": 4.56}}, "run_times": ["r²SCAN+rVV10 relaxation, perturbation theory with a field and Allen–Feldman sums in our DFT code, 6 runs (97 to 104 atoms): 226 to 372 s each on 16 vCPUs (AMD EPYC)."]}